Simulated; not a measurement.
{"formula": "AgMgVCl6", "space_group": "P-31c", "property": "Bader charges", "method": {"name": "r²SCAN+U (U = 1 eV on V), with Bader's analysis of the density", "program": "our DFT code", "known_error": "In our tests on over 100 crystals, our DFT code's and VASP's mean charges of an element differed by 0.01 e in the median, and by about 0.3 e at most, in perchlorates, where our DFT code's match a calculation with all the electrons."}, "notes": ["A Bader charge is not an oxidation state: in a salt it's usually smaller, and in an alloy it also counts how the atoms share the space.", "Our own script averages the atoms' charges, and gives any maximum of the density on a bond between two like atoms of a non-metal or metalloid to those atoms.", "The remaining notes are on the crystal's structure and ground state.", "In our tests on five chlorides and bromides, the gap in r²SCAN with a U was up to 1.5 eV too narrow.", "r²SCAN+U can choose the wrong magnetic order, or give one to a crystal that really has none."], "caution": "The crystal's structure or ground state is in some doubt; see the notes after the results.", "structure": {"cell": {"a": 6.298, "c": 11.859}, "sites": [["Ag", "2b", 0, 0, 0], ["Mg", "2c", "1/3", "2/3", 0.25], ["V", "2d", "2/3", "1/3", 0.25], ["Cl", "12i", 0.0119, 0.3621, 0.6349]], "relaxed_in": "r²SCAN+U (U = 1 eV on V)", "starting_structure": "a calculated one from the Alexandria database"}, "values": {"mean_charges_e": {"Ag": 0.68, "Mg": 1.74, "V": 1.79, "Cl": -0.7}, "mean_basin_volumes_Å3": {"Ag": 19.8, "Mg": 5.5, "V": 9.4, "Cl": 28.2}}, "ground_state": {"method": "r²SCAN+U", "program": "our DFT code", "energy_above_hull_meV_per_atom": 8, "magnetic_order": "antiferromagnetic", "kind_of_order_is_decided_in_this_method": false}, "notes_on_the_results": {"notes": ["The remaining notes are on the crystal's structure and ground state.", "The magnetic order is undecided, since the lowest states are too close to rank with confidence.", "The gap depends on the order: in r²SCAN+U and on the same k-points, another state, with a net moment of 2.0 μB per formula unit, has a gap that is 0.18 eV narrower."]}, "run_times": {"this_property": ["Our DFT code, r²SCAN+U single point with Bader charges (36 atoms, 72 k-points, spin-polarised): 92 s on 16 vCPUs (Intel Xeon)."]}}